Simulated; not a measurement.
{"formula": "CsTa3O6(SeO3)2", "space_group": "P-3m1", "property": "elastic stiffness", "method": {"name": "r²SCAN, from the stresses under strains of about 1% with the atoms relaxed, at 0 K", "program": "dft", "known_error": "In our tests of r²SCAN on semiconductors and insulators without moments, the bulk modulus was typically 6% from the measured one (167 crystals), and the shear modulus 4%, mostly too high (57)."}, "notes": ["The constants are the independent ones, in Voigt's notation, with x along a and y in the plane of a and b.", "The first three moduli are a polycrystal's, as Hill's means of Reuss's and Voigt's bounds, and they give the sound speeds and the Debye temperature. The hydrostatic bulk modulus is a single crystal's, in the limit of zero pressure. The minimum conductivity is Cahill's estimate of what vibrations alone would carry in the same solid fully disordered, at high temperature, and isn't the crystal's.", "An elastically stable crystal can still have unstable vibrations.", "The values leave out spin–orbit coupling.", "The remaining notes are on the crystal's structure and ground state.", "In a wide-gap oxide of Ti, V, Nb, Ta, Mo or W, the gap in r²SCAN is typically 0 to 15% below the measured edge of absorption, by our tests."], "caution": "Some of these results are doubtful; see the notes after them.", "structure": {"cell": {"a": 5.549, "c": 10.662}, "sites": [["Cs", "1a", 0, 0, 0], ["Ta", "1b", 0, 0, 0.5], ["Ta", "2d", "1/3", "2/3", 0.3016], ["Se", "2d", "1/3", "2/3", 0.7501], ["O", "6i", 0.1658, 0.8342, 0.3918], ["O", "6i", 0.4925, 0.5075, 0.8233]], "relaxed_in": "r²SCAN", "starting_structure": "a measured one from the Crystallography Open Database"}, "values": {"bulk_modulus_GPa": 55.6, "shear_modulus_GPa": 33.9, "young_modulus_GPa": 84.5, "poisson_ratio": 0.25, "elastically_stable": true, "elastic_constants_GPa": {"C11": 204, "C12": 71.3, "C13": 23.5, "C33": 37.1, "C44": 18.1, "C14": 6.3}, "density_g_per_cm3": 5.99, "hydrostatic_bulk_modulus_GPa": 35.6, "bulk_modulus_bounds_GPa": [35.6, 75.7], "shear_modulus_bounds_GPa": [25.6, 42.2], "universal_anisotropy_index": 4.4, "bulk_over_shear_modulus": 1.64, "young_moduli_along_x_y_z_GPa": [168, 168, 33.1], "linear_compressibilities_along_x_y_z_per_TPa": [1.5, 1.5, 25.1], "longitudinal_sound_speed_km_per_s": 4.1, "transverse_sound_speed_km_per_s": 2.38, "mean_sound_speed_km_per_s": 2.64, "debye_temperature_K": 313, "minimum_lattice_thermal_conductivity_W_per_m_K": 0.78}, "ground_state": {"method": "r²SCAN", "program": "dft", "energy_above_hull_meV_per_atom": 0, "magnetic_order": "none"}, "notes_on_the_results": {"notes": ["The crystal is so anisotropic that its polycrystal's moduli are only a rough guide."]}, "run_times": {"this_property": ["r²SCAN relaxation in a fixed cell for the elastic constants, 5 runs (18 atoms, 81 k-points): from 9 s (1 step) to 22 s (6 steps) on 16 vCPUs (AMD EPYC), summing to 91 s."]}}